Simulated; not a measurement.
{"formula": "V12Zn3Ge", "space_group": "Pmmm", "property": "magnetic ground state among collinear orders", "method": {"name": "r²SCAN", "program": "dft", "known_error": "On metals of V to Ni other than oxides and halides in our tests, it told rightly whether a magnet has a net moment or is an antiferromagnet in 82 of 96, made strong magnets' net moments 14% too large on average, and gave moments to 13 of 22 that have no magnetic order. Its competing phases and elements may have used any of our builds. Put on one zero, their energies agreed within 0.13 meV per atom in nine of ten, but about one magnetic run in fifty ended in another state."}, "notes": ["The moments are spins alone, and a site's is that within a sphere whose radius is about 0.4 of its atom's shortest bond.", "A label such as V1 counts that element's sites, in the structure's order.", "Plain r²SCAN's moments in the antiferromagnetic metals that we tested were about right where the measured ones are large, but 1 to 2 μB too high where those are about 2 μB or less. Plain r²SCAN also gives moments, small or large, to many metals that have no magnetic order."], "caution": "Some of these results are doubtful; see the notes after them.", "structure": {"cell": {"a": 4.79, "b": 4.789, "c": 9.586}, "sites": [["V", "2m", 0, 0.2522, 0], ["V", "2n", 0, 0.2506, 0.5], ["V", "2s", 0.5, 0, 0.1243], ["V", "2s", 0.5, 0, 0.3732], ["V", "4x", 0.2501, 0.5, 0.2504], ["Zn", "1f", 0.5, 0.5, 0], ["Zn", "2q", 0, 0, 0.2506], ["Ge", "1h", 0.5, 0.5, 0.5]], "relaxed_in": "r²SCAN", "starting_structure": "a calculated one from the Alexandria database"}, "values": {"magnetic_order": "antiferromagnetic", "kind_of_order_is_decided_in_this_method": true, "net_moment_μB_per_formula_unit": 0.0, "site_moments_μB": {"V1": [1.17, -1.17], "V2": [1.17, -1.17], "V3": [1.23, -1.23], "V4": [1.11, -1.11], "V5": [1.04, -1.04, 0.97, -0.97]}, "list_of_orders": [{"order": "spins opposed in all of the V3–V3 pairs at 2.35 Å, all of the V2–V2 pairs at 2.36 Å, all of the V3–V4 pairs at 2.37 Å, half of the V5–V5 pairs at 2.38 Å and all at 4.70 Å (0.3 to 1.1 μB on V)", "energy_meV_per_magnetic_atom": -12.5}, {"order": "spins opposed in none of the V3–V3 pairs at 2.35 Å, all of the V2–V2 pairs at 2.36 Å, all of the V3–V4 pairs at 2.37 Å, all of the V5–V5 pairs at 2.38 Å and all at 4.70 Å (0.4 to 1.0 μB on V)", "energy_meV_per_magnetic_atom": -8.7}, {"order": "spins opposed in all of the V3–V3 pairs at 2.35 Å, all of the V2–V2 pairs at 2.36 Å, all of the V3–V4 pairs at 2.37 Å, none of the V5–V5 pairs at 2.38 Å and all at 4.70 Å (0.2 to 1.2 μB on V)", "energy_meV_per_magnetic_atom": -7.4}, {"order": "parallel spins (0.2 to 0.7 μB on V)", "energy_meV_per_magnetic_atom": 0}]}, "ground_state": {"method": "r²SCAN", "program": "dft", "energy_above_hull_meV_per_atom": 36}, "notes_on_the_results": {"notes": ["By their coarse meshes of k-points, the list's energies can be several meV off.", "Spins are opposed in all of the V1–V1 pairs at 2.37 Å and in all of the V3–V3 pairs at 2.38 Å.", "This is the lowest state found from 46 collinear starts. The list's distances and energies, per V, are from rougher runs with fewer k-points, on the structure relaxed from parallel spins. The order that ends lowest has all of V3–V3 at 2.35 Å, all of V2–V2 at 2.36 Å, all of V3–V4 at 2.37 Å, all of V5–V5 at 2.38 Å and none at 4.70 Å opposed. With the two compared states relaxed and with the full k-points, this state lies 21 meV per V below parallel spins. The order that is lowest in the list ends 5.2 meV per V above this one. The list leaves out further states, from −7.4 up.", "In its magnetic order, a distortion strains the crystal by up to 0.7% and shifts atoms by up to 0.07 Å, which is averaged out in the structure that is given."]}}